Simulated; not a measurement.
{"formula": "CoRh2S4", "space_group": "Fd-3m", "property": "orbital make-up of the electronic states", "method": {"name": "r²SCAN, with Löwdin's projections of the states", "program": "our DFT code", "known_error": "In our tests on 61 crystals, our DFT code and VASP agreed within 0.05 eV on a centre and 1 point on a share nine times in ten, but another choice of orbitals often changes a share by 10 to 60% of itself, and typically moves a centre by 0.1 eV, or by 0.3 for an early metal's d and 0.7 for a metal's p."}, "notes": ["Our DFT code projects the states on free atoms' orbitals, made orthogonal by Löwdin's method, and our own script averages over energy, so counts and shares are approximate.", "A shell's centre is the mean energy of the middle 80% of its filled states, over all its element's atoms, and its marks are the means around their 10% and 90% points. Its count includes its share of the bonds, so a formally empty shell has one too.", "Energies are from the valence-band top, and states are counted down to −12 eV, or −17 for S 3p. A shell may have gaps between its marks, so its centre is a mean and needn't be a level. Weight in a distant band can pull a mark far out, and the centre too.", "The shares of the highest filled and the lowest empty state are means over any states that are degenerate with them. Those within 0.3 eV can differ, since a flatter band nearby can outweigh that state.", "The rest of the states lies in shells that aren't named, such as most elements' outer s, or in no orbital, as between the atoms. Most metals' empty p shells aren't projected on, so their neighbours' counts and shares take in part of that weight.", "The remaining notes are on the crystal's structure and ground state.", "r²SCAN's large moments can open a gap in a chalcogenide or pnictide of Fe, Co or Ni that is really a metal, as FeSe is, though a real gap may also be over twice as wide.", "r²SCAN can choose the wrong magnetic order, or give one to a crystal that really has none."], "structure": {"origin_choice": 2, "cell": {"a": 9.821}, "sites": [["Co", "8a", 0.125, 0.125, 0.125], ["Rh", "16d", 0.5, 0.5, 0.5], ["S", "32e", 0.2589, 0.2589, 0.2589]], "relaxed_in": "r²SCAN", "starting_structure": "a calculated one from the Materials Project"}, "values": {"filled_shells": {"Co 3d": {"electrons_per_atom": 7.5, "centre_eV": -2.57, "lower_mark_eV": -5.0, "upper_mark_eV": -0.8}, "Rh 4d": {"electrons_per_atom": 7.8, "centre_eV": -2.81, "lower_mark_eV": -5.6, "upper_mark_eV": -0.9}, "S 3p": {"electrons_per_atom": 4.5, "centre_eV": -4.04, "lower_mark_eV": -6.2, "upper_mark_eV": -1.0}}, "shares_within_0.3_eV_of_the_valence_band_top_percent": {"S 3p": 46, "Rh 4d": 31, "Co 3d": 20, "the rest": 2}, "shares_within_0.3_eV_of_the_conduction_band_bottom_percent": {"Co 3d": 38, "Rh 4d": 26, "S 3p": 25, "the rest": 11}, "shares_of_the_highest_filled_state_percent": {"S 3p": 50, "Rh 4d": 40, "Co 3d": 8, "the rest": 1}, "shares_of_the_lowest_empty_state_percent": {"Rh 4d": 36, "S 3p": 25, "Co 3d": 25, "the rest": 14}}, "ground_state": {"method": "r²SCAN", "program": "our DFT code", "energy_above_hull_meV_per_atom": 0, "magnetic_order": "antiferromagnetic"}, "run_times": {"this_property": ["Our DFT code, r²SCAN single point with density of states (14 atoms, 5×5×5 k-mesh, 10×10×10 k-mesh for the density of states, spin-polarised): 26 s on 16 vCPUs (AMD EPYC)."]}}